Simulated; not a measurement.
{"series": "Scattering at the faces of W (bcc), with about 8 O atoms on each nm², laid at random and annealed", "what_changes": "the face", "about": "These values are gathered from the members' own records, and the series may have further members that aren't given here. A pair of members is compared in the methods that have both. The methods disagree on it if two put it in opposite orders, each by more than any stated margin, and it's otherwise too close to tell if one is within that margin. Signs are counted likewise. A percentage is null where the mean size is within the margin. Agreement between methods doesn't show that they're right.", "quantities": [{"quantity": "drift_lost", "methods_and_checks": ["Plane-wave PAW DFT in the DFT code gave the probabilities with which the face reflects each Bloch state at the Fermi level of a half-infinite crystal into each other one. Boltzmann's equation then gave what that costs a current along the face, with the crystal's own band velocities and one mean free path for all states. Nothing is fitted. Structures were relaxed in r²SCAN (with rVV10 under a sheet), in cells about 1 nm wide, but for steps and ordered layers. A learned potential first relaxed any defects and roughness, and annealed or melted any cover that was laid at random, which may have ordered. All methods share those structures. Faces and their endings were chosen by their geometry, and not by their energies. drift_lost is 0 for a face that keeps every electron's velocity along it, and 1 for a diffuse one, and it passes 1 where electrons are turned back. One minus it is the specularity that gives a thick film the same resistivity under Fuchs' boundary condition on this crystal's own Fermi surface. That isn't the one that the free-electron formula would fit, nor the share that keeps its wavevector. The added resistivity times the thickness is for one such face on a film that is much thicker than the mean free path, and doesn't depend on that path. Both are means over the current's directions in the face, unless one is named. A point defect's cross-section is the rise in drift_lost over the flat bare face's, times the area for each defect. The atoms are frozen. Left out are roughness on scales beyond the cell, any conduction by surface states or by a covering layer itself, collisions while an electron lingers at the face, and a thin film's own quantised bands. This method missed its lab check. The main method differed from 14 measured rises in resistivity of thin single-crystal films, of 6 elemental metals, by a factor of 1.8 on average (all too low), with a guessed roughness or cover and the other face diffuse. In the one magnet it was over fourfold too low. It differed from 12 measured effects of covering or roughening a face by a factor of 2.0 on average, and on differences between one metal's covers did hardly better than predicting none. Nearly all of those measurements are from one laboratory. No compound has a firm check. Earlier calculations of scattering at faces missed too. For adsorbates in eight small cells, a cutoff of 570 eV, a thicker slab and a denser self-consistent mesh each moved drift_lost by at most 1.5%, four times the summed k-points by at most 3% (but one bare face's by 7%), and a deeper and finer relaxation by at most 6%. Cells 1.5 times as wide moved it by at most 3% for four rough faces and by +13% for an oxidised one, and raised four lone adsorbates' cross-sections by 0 to 23%. A smearing of 0.2 eV can itself change a face's reflections. Quantum wave packets, in tight-binding models fitted to DFT, were run on wide unrelaxed films 4 to 10 nm thick, with a lifetime of 15 fs. Their rise over the bulk's resistivity was the following multiple of this model's for the same finite film: 1.07 to 1.4 for rough Cu(111) and Cu(100), 1.4 to 1.6 for rough Rh(111), 1.6 to 2.4 for rough Mo(100), 0.8 to 0.9 for flat Cu(111), 1.2 to 1.3 for flat Rh(111), and 1.6 to 1.9 for flat Mo(100). On flat Cu(100) they gave a rise of 2 to 4%, where this model gives under 0.5%."], "members": [{"member": "W(110)", "r²SCAN": 0.568, "PBEsol": 0.61, "LAK": 0.55, "PBEsol+SOC": 0.624}, {"member": "W(100)", "note": "In this cell the flat bare face is reconstructed, with its outermost atoms 0.27 Å rms off the crystal's period. It may differ in another cell or when warm. Its two samples' drift_lost differs by 0.09.", "r²SCAN": 0.778, "PBEsol": 0.766, "LAK": 0.821, "PBEsol+SOC": 0.722}], "agreement": {"margin": 0.02, "all methods": {"on_each_member's_sign": {"agree": 2, "disagree": 0}, "on_each_pair's_order": {"agree": 1, "disagree": 0}}, "PBEsol against r²SCAN": {"on_each_member's_sign": {"agree": 2, "disagree": 0}, "on_each_pair's_order": {"agree": 1, "disagree": 0}, "mean_difference": 0.015, "mean_absolute_difference_as_percent_of_the_mean_size": 4.0, "mean_absolute_difference_in_changes_between_members_as_percent_of_their_mean_size": 25.7}, "LAK against r²SCAN": {"on_each_member's_sign": {"agree": 2, "disagree": 0}, "on_each_pair's_order": {"agree": 1, "disagree": 0}, "mean_difference": 0.0125, "mean_absolute_difference_as_percent_of_the_mean_size": 4.5, "mean_absolute_difference_in_changes_between_members_as_percent_of_their_mean_size": 29.0}, "PBEsol+SOC against r²SCAN": {"on_each_member's_sign": {"agree": 2, "disagree": 0}, "on_each_pair's_order": {"agree": 1, "disagree": 0}, "mean_difference": 0.0, "mean_absolute_difference_as_percent_of_the_mean_size": 8.3, "mean_absolute_difference_in_changes_between_members_as_percent_of_their_mean_size": 53.3}}}, {"quantity": "one face's added resistivity times the film's thickness, in µΩ cm nm", "methods_and_checks": ["Plane-wave PAW DFT in the DFT code gave the probabilities with which the face reflects each Bloch state at the Fermi level of a half-infinite crystal into each other one. Boltzmann's equation then gave what that costs a current along the face, with the crystal's own band velocities and one mean free path for all states. Nothing is fitted. Structures were relaxed in r²SCAN (with rVV10 under a sheet), in cells about 1 nm wide, but for steps and ordered layers. A learned potential first relaxed any defects and roughness, and annealed or melted any cover that was laid at random, which may have ordered. All methods share those structures. Faces and their endings were chosen by their geometry, and not by their energies. drift_lost is 0 for a face that keeps every electron's velocity along it, and 1 for a diffuse one, and it passes 1 where electrons are turned back. One minus it is the specularity that gives a thick film the same resistivity under Fuchs' boundary condition on this crystal's own Fermi surface. That isn't the one that the free-electron formula would fit, nor the share that keeps its wavevector. The added resistivity times the thickness is for one such face on a film that is much thicker than the mean free path, and doesn't depend on that path. Both are means over the current's directions in the face, unless one is named. A point defect's cross-section is the rise in drift_lost over the flat bare face's, times the area for each defect. The atoms are frozen. Left out are roughness on scales beyond the cell, any conduction by surface states or by a covering layer itself, collisions while an electron lingers at the face, and a thin film's own quantised bands. This method missed its lab check. The main method differed from 14 measured rises in resistivity of thin single-crystal films, of 6 elemental metals, by a factor of 1.8 on average (all too low), with a guessed roughness or cover and the other face diffuse. In the one magnet it was over fourfold too low. It differed from 12 measured effects of covering or roughening a face by a factor of 2.0 on average, and on differences between one metal's covers did hardly better than predicting none. Nearly all of those measurements are from one laboratory. No compound has a firm check. Earlier calculations of scattering at faces missed too. For adsorbates in eight small cells, a cutoff of 570 eV, a thicker slab and a denser self-consistent mesh each moved drift_lost by at most 1.5%, four times the summed k-points by at most 3% (but one bare face's by 7%), and a deeper and finer relaxation by at most 6%. Cells 1.5 times as wide moved it by at most 3% for four rough faces and by +13% for an oxidised one, and raised four lone adsorbates' cross-sections by 0 to 23%. A smearing of 0.2 eV can itself change a face's reflections. Quantum wave packets, in tight-binding models fitted to DFT, were run on wide unrelaxed films 4 to 10 nm thick, with a lifetime of 15 fs. Their rise over the bulk's resistivity was the following multiple of this model's for the same finite film: 1.07 to 1.4 for rough Cu(111) and Cu(100), 1.4 to 1.6 for rough Rh(111), 1.6 to 2.4 for rough Mo(100), 0.8 to 0.9 for flat Cu(111), 1.2 to 1.3 for flat Rh(111), and 1.6 to 1.9 for flat Mo(100). On flat Cu(100) they gave a rise of 2 to 4%, where this model gives under 0.5%."], "members": [{"member": "W(110)", "r²SCAN": 8.26, "PBEsol": 8.19, "LAK": 8.97, "PBEsol+SOC": 9.84}, {"member": "W(100)", "note": "In this cell the flat bare face is reconstructed, with its outermost atoms 0.27 Å rms off the crystal's period. It may differ in another cell or when warm. Its two samples' drift_lost differs by 0.09.", "r²SCAN": 15.13, "PBEsol": 13.26, "LAK": 18.82, "PBEsol+SOC": 14.59}], "agreement": {"margin": 0.3, "all methods": {"on_each_member's_sign": {"agree": 2, "disagree": 0}, "on_each_pair's_order": {"agree": 1, "disagree": 0}}, "PBEsol against r²SCAN": {"on_each_member's_sign": {"agree": 2, "disagree": 0}, "on_each_pair's_order": {"agree": 1, "disagree": 0}, "mean_difference": -0.97, "mean_absolute_difference_as_percent_of_the_mean_size": 8.3, "mean_absolute_difference_in_changes_between_members_as_percent_of_their_mean_size": 26.2}, "LAK against r²SCAN": {"on_each_member's_sign": {"agree": 2, "disagree": 0}, "on_each_pair's_order": {"agree": 1, "disagree": 0}, "mean_difference": 2.2, "mean_absolute_difference_as_percent_of_the_mean_size": 18.8, "mean_absolute_difference_in_changes_between_members_as_percent_of_their_mean_size": 43.4}, "PBEsol+SOC against r²SCAN": {"on_each_member's_sign": {"agree": 2, "disagree": 0}, "on_each_pair's_order": {"agree": 1, "disagree": 0}, "mean_difference": 0.52, "mean_absolute_difference_as_percent_of_the_mean_size": 9.1, "mean_absolute_difference_in_changes_between_members_as_percent_of_their_mean_size": 30.9}}}]}